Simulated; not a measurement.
{"formula": "MgZnTeSe", "space_group": "R3m", "property": "point defect", "of": {"defect": "N on Te's site"}, "method": {"name": "HSE06 supercell at one k-point, with the atoms held where r²SCAN+rVV10 left them after a search in PBEsol, and corrected for its size", "program": "VASP 6.6.1, with our DFT code for the band gap and the permittivities, and pydefect 0.10.1 for the correction"}, "notes": ["Charges from +1 to −1 were calculated, in a supercell of 48 atoms whose images lie 11.3 Å apart. There, at one mean-value k-point, away from Γ, VASP relaxed eight defect structures with PBEsol, and then, with r²SCAN+rVV10, the best at each charge that the defect held. A relaxation stops, often at its first step in the second functional, once it is predicted to gain under 4 meV more in the first or 8 meV in the second, and that gain is counted. One that runs out of steps may have up to 50 meV left. The size correction (after Kumagai and Oba) uses a static permittivity of 8.4.", "Only the nearest neighbours are listed, so longer bonds may be left out.", "The remaining notes are on the crystal's structure and ground state.", "The gap in r²SCAN+rVV10 is typically 20 to 30% too narrow, by our tests.", "With spin–orbit coupling a gap in r²SCAN+rVV10 is usually too narrow, so it needn't be nearer the real one than the gap without."], "caution": "Some of these results are doubtful; see the notes after them.", "values": {"host_band_gap_eV": 2.54, "stable_charges": [0, -1], "transition_levels": [{"charges": "0/-1", "above_valence_band_eV": 0.11, "below_conduction_band_eV": 2.43, "kind": "shallow acceptor"}]}, "structure": {"cell": {"a": 4.263, "c": 20.817}, "sites": [["Mg", "3a", 0, 0, 0], ["Zn", "3a", 0, 0, 0.4881], ["Te", "3a", 0, 0, 0.8654], ["Se", "3a", 0, 0, 0.37]], "relaxed_in": "r²SCAN+rVV10", "starting_structure": "a calculated one, made by putting other elements into a structure from the Materials Project or the Crystallography Open Database and relaxing it with the learned potential PET-OMat"}, "ground_state": {"method": "r²SCAN+rVV10", "program": "our DFT code", "energy_above_hull_meV_per_atom": 38, "magnetic_order": "none"}, "notes_on_the_results": {"notes": ["VASP then ran HSE06 on two of the defect's structures and on the perfect cell, with the atoms held. Those are the states that were stable in r²SCAN or might become so, and the hybrid hasn't tested any other charge. The valence-band top is the perfect cell's highest level, moved by r²SCAN's step from its k-point to the true top, and the gap of 2.5 eV is HSE06's by our DFT code. These values leave out spin–orbit coupling, which narrows the ground state's gap by 0.25 eV.", "As the Fermi level rises through the gap, the defect's charge goes from 0 to −1. (0/−1) is shallow: no deeper state of its hole was found, and a hydrogen-like model with a calculated band mass of 0.55 free-electron masses binds it by roughly 0.11 eV. No positive state was found to be stable in the gap.", "Counting from the valence-band top, the study from r²SCAN+rVV10's energies, in the same gap, has (0/−1) shallow, about 0.11 eV from the valence-band top by a hydrogen-like model.", "At a charge of −1, it has 3 Zn at 1.98 Å and 1 Mg at 2.07 Å, where Te had 3 Zn at 2.63 Å and 1 Mg at 2.80 Å, and one Mg atom has moved 0.7 Å towards the defect's site.", "In HSE06 some of the charge is in a band at a charge of 0, so that state is left out.", "These further numbers aren't settled. A state at a charge of 0 isn't counted, since some of the charge is in a band. If it is counted, then by HSE06's own states, at 0 and −1, (0/−1) lies 0.08 eV above the valence-band top. The energy of so spread a hole depends on the cell. At its one k-point, the perfect crystal's highest filled level lies 0.24 eV below the valence-band top, and the hole gains up to 0.10 eV by exchange with itself.", "A shallow level's depth isn't the hybrid's own, since the model takes its mass and permittivity from the study in r²SCAN. HSE06 often makes so wide a gap too narrow, by a few tenths of an eV or, in the widest, by over 2 eV, so levels may lie further from one edge or both than is given, and one just inside the true gap may be missed."], "on_the_method": {"known_error": "Only two deep acceptors' levels were checked, which were 0.06 and 0.13 eV deeper than measured."}}, "run_times": {"this_property": ["Our DFT code, r²SCAN single point, 2 runs (4 atoms): 8 s (108 k-points) and 24 s (392 k-points) on 4 vCPUs.", "Our DFT code, r²SCAN single point with band energies, 2 runs (4 atoms, 108 k-points): 4 s (bands at 3 k-points) and 12 s (bands at 68 k-points) on 4 vCPUs (Intel Xeon).", "Our DFT code, HSE06 single point (4 atoms, 108 k-points): 14 s on 16 vCPUs (AMD EPYC).", "Our DFT code, r²SCAN single point with band energies (4 atoms, 196 k-points, bands at 4 k-points): 7 s on 4 vCPUs (AMD EPYC).", "Our DFT code, r²SCAN DFPT Γ-point phonons, permittivity and Born charges with their ground state (4 atoms, 196 k-points, further k-points of its own for the field's response): 57 s on 4 vCPUs (AMD EPYC).", "pydefect, finite-size charge corrections, 8 runs: 2 to 3 s each on 4 vCPUs, summing to 18 s.", "Its runs, timed or not, include those on the perfect crystal, and the semilocal search for the defect's structures."]}}